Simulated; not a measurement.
{"formula": "Li4Ca5Pt4", "space_group": "I4/m", "property": "Bader charges", "method": {"name": "r²SCAN, with Bader's analysis of the density", "program": "our DFT code", "known_error": "In our tests on over 100 crystals, our DFT code's and VASP's mean charges of an element differed by 0.01 e in the median, and by about 0.3 e at most, in perchlorates, where our DFT code's match a calculation with all the electrons."}, "notes": ["Sites are numbered by element in the order of the structure's list, and are given only where an element's atoms differ by 0.05 e or more.", "A Bader charge is not an oxidation state: in a salt it's usually smaller, and in an alloy it also counts how the atoms share the space.", "Our own script averages the atoms' charges, and gives any maximum of the density on a bond between two like atoms of a non-metal or metalloid to those atoms.", "Electrons between the atoms, as in an electride, count as an atom's unless the density has a maximum there.", "The values leave out spin–orbit coupling."], "values": {"mean_charges_e": {"Li": 0.85, "Ca": 1.28, "Pt": -2.43}, "charges_of_unlike_sites_e": {"Ca1": 1.14, "Ca2": 1.32}, "mean_basin_volumes_Å3": {"Li": 3.9, "Ca": 15.2, "Pt": 45.7}, "electrons_outside_the_atoms_per_formula_unit": 0.09}, "structure": {"cell": {"a": 11.45, "c": 4.203}, "sites": [["Li", "8h", 0.1056, 0.422, 0], ["Ca", "2a", 0, 0, 0], ["Ca", "8h", 0.2899, 0.6285, 0], ["Pt", "8h", 0.0606, 0.7484, 0]], "relaxed_in": "r²SCAN", "starting_structure": "a calculated one from the Alexandria database"}, "ground_state": {"method": "r²SCAN", "program": "our DFT code", "energy_above_hull_meV_per_atom": 19, "magnetic_order": "none"}, "notes_on_the_results": {"notes": ["The density has maxima away from the nuclei, whose 0.09 electrons per formula unit belong to no atom."]}, "run_times": {"this_property": ["Our DFT code, r²SCAN single point with Bader charges (13 atoms, 324 k-points): 15 s on 16 vCPUs (Intel Xeon)."]}}